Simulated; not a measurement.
{"formula": "Li4FeAsO6", "space_group": "C2", "property": "Bader charges", "method": {"name": "r²SCAN+U (U = 2.5 eV on Fe), with Bader's analysis of the density", "program": "our DFT code", "known_error": "In our tests on over 100 crystals, our DFT code's and VASP's mean charges of an element differed by 0.01 e in the median, and by about 0.3 e at most, in perchlorates, where our DFT code's match a calculation with all the electrons."}, "notes": ["A Bader charge is not an oxidation state: in a salt it's usually smaller, and in an alloy it also counts how the atoms share the space.", "Our own script averages the atoms' charges, and gives any maximum of the density on a bond between two like atoms of a non-metal or metalloid to those atoms.", "The remaining notes are on the crystal's structure and ground state.", "In our tests on oxides, the gap in r²SCAN with a U missed measured ones by 0.5 eV on average, and was about as often too wide as too narrow.", "r²SCAN+U can choose the wrong magnetic order, or give one to a crystal that really has none."], "values": {"mean_charges_e": {"Li": 0.9, "Fe": 1.89, "As": 2.82, "O": -1.39}, "mean_basin_volumes_Å3": {"Li": 2.9, "Fe": 7.4, "As": 5.9, "O": 13.1}}, "structure": {"cell": {"a": 5.026, "b": 8.692, "c": 5.044, "beta": 109.71}, "sites": [["Li", "2a", 0, 0, 0], ["Li", "2a", 0, 0.3254, 0], ["Li", "2a", 0, 0.6482, 0], ["Li", "2b", 0, 0.1599, 0.5], ["Fe", "2b", 0, 0.8261, 0.5], ["As", "2b", 0, 0.4922, 0.5], ["O", "4c", 0.2164, 0.647, 0.727], ["O", "4c", 0.2273, 0.4872, 0.2804], ["O", "4c", 0.2352, 0.3454, 0.7259]], "relaxed_in": "r²SCAN+U (U = 2.5 eV on Fe)", "starting_structure": "a calculated one from the Open Quantum Materials Database"}, "ground_state": {"method": "r²SCAN+U", "program": "our DFT code", "energy_above_hull_meV_per_atom": 72, "magnetic_order": "antiferromagnetic"}, "run_times": {"this_property": ["Our DFT code, r²SCAN+U single point with Bader charges (24 atoms, 256 k-points, spin-polarised): 68 s on 16 vCPUs (Intel Xeon)."]}}